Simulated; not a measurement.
{"formula": "Be2Si2As3P", "space_group": "C2", "property": "point defect", "of": {"defect": "Be on Si's site"}, "method": {"name": "r²SCAN supercell at one k-point, searched from several starting structures in PBEsol, corrected for its size, and set against HSE06's band edges", "program": "VASP 6.6.1, with our DFT code for the band edges and the permittivity, and pydefect 0.10.1 for the correction", "known_error": "This sort of defect wasn't checked systematically, but donors' levels deeper than 0.1 eV were 0.4 eV from measured ones on average, and anion vacancies' 0.6 eV; formation energies were 0.5 eV off for Schottky and Frenkel pairs, nearly all in halides, and a like calculation of neutral oxygen vacancies was 0.8 eV off."}, "notes": ["Charges from 0 to −2 were calculated, in a supercell of 48 atoms whose images lie 9.9 Å apart. There, at one mean-value k-point, away from Γ, VASP relaxed eight defect structures with PBEsol, and then, with r²SCAN, the best at each charge that the defect held. A relaxation stops, often at its first step in the second functional, once it is predicted to gain under 4 meV more in the first or 8 meV in the second, and that gain is counted. One that runs out of steps may have up to 50 meV left. The size correction (after Kumagai and Oba) uses a static permittivity of 10.3 to 10.7 by axis.", "Only the nearest neighbours are listed, so longer bonds may be left out.", "The remaining notes are on the crystal's structure and ground state.", "The gap in r²SCAN is typically 20 to 30% too narrow, by our tests."], "values": {"host_band_gap_eV": 1.6, "stable_charges": [0, -1, -2], "further_charges_may_be_stable": true, "transition_levels": [{"charges": "0/-1", "above_valence_band_eV": 0.05, "below_conduction_band_eV": 1.56, "kind": "shallow acceptor"}, {"charges": "-1/-2", "above_valence_band_eV": 0.19, "below_conduction_band_eV": 1.41, "kind": "shallow acceptor"}], "formation_energy_with_fermi_level_at_valence_band_top_eV": {"0": 1.95, "-1": 1.99, "-2": 2.18}, "formation_energy_with_fermi_level_in_mid_gap_eV": 0.58, "growth_for_these_energies": {"favours_the_defect": "most", "chemical_potentials_from_elements_at_0_K_eV": {"Be": -0.16, "Si": -0.47}, "in_equilibrium_with": ["solid BeSiAs₂ from the Materials Project", "solid BeSiP₂ from the Materials Project", "solid BeAs₂ (structure by analogy)", "solid Be₃P₂ (structure by analogy)"]}, "opposite_growth": {"chemical_potentials_from_elements_at_0_K_eV": {"Be": -0.69, "Si": 0.0}, "in_equilibrium_with": ["solid BeSiAs₂ from the Materials Project", "solid SiAs (structure by analogy)"], "adds_to_formation_energy_eV": 1.0}}, "structure": {"cell": {"a": 11.766, "b": 5.283, "c": 5.275, "beta": 116.52}, "sites": [["Be", "4c", 0.1219, 0, 0.8638], ["Si", "4c", 0.1232, 0.5138, 0.379], ["As", "2a", 0, 0.2419, 0], ["As", "4c", 0.25, 0.2577, 0.7682], ["P", "2b", 0, 0.7697, 0.5]], "relaxed_in": "r²SCAN", "starting_structure": "a calculated one from the Open Quantum Materials Database"}, "ground_state": {"method": "r²SCAN", "program": "our DFT code", "energy_above_hull_meV_per_atom": 4, "magnetic_order": "none"}, "notes_on_the_results": {"notes": ["Aligned by the mean electrostatic potential, HSE06's valence-band top lies 0.26 eV below r²SCAN's, and its conduction-band bottom 0.09 eV above r²SCAN's, whose gap is 1.25 eV with the supercell's settings. Unless it is said below, a deep level stays put while those edges move, so its depth changes by that edge's shift.", "The level (0/−1) is shallow: no deeper state of its hole was found by a search that began in PBEsol, and a hydrogen-like model with a calculated band mass of 0.37 free-electron masses binds it by roughly 0.047 eV. The level (−1/−2) is shallow: no deeper state of its hole was found by a search that began in PBEsol, and a hydrogen-like model with a calculated band mass of 0.37 free-electron masses binds it by roughly 0.19 eV.", "At a charge of −2, it has 1 P at 2.18 Å and 3 As at 2.25 Å, where Si had 1 P at 2.27 Å and 3 As at 2.35 Å.", "These energies put the crystal 4 meV per atom above its competing phases of other formulas, which is within the functional's error, so it is taken as level with them, which narrows the chemical potentials' range or fixes them.", "No run was made at a positive charge, since the search stops where PBEsol shows no level of the defect's own for more holes, so such a state isn't ruled out.", "With the Fermi level less than 0.51 eV below the conduction-band bottom its energy is below zero, so it would form until it had pushed the Fermi level back."]}, "run_times": {"this_property": ["Our DFT code, r²SCAN single point (8 atoms, 60 k-points): 9 s on 4 vCPUs (AMD EPYC).", "Our DFT code, HSE06 single point with band energies, 2 runs (8 atoms, 5×5×5 k-mesh, bands at 1 k-point): 63 to 67 s each on 16 vCPUs (AMD EPYC).", "Our DFT code, r²SCAN single point with band energies (8 atoms, 128 k-points, bands at 4 k-points): 13 s on 4 vCPUs (AMD EPYC).", "Our DFT code, r²SCAN DFPT Γ-point phonons, permittivity and Born charges with their ground state (8 atoms, 147 k-points, 9×9×9 k-mesh for the density and further k-points of its own for the field's response): 96 s on 16 vCPUs (AMD EPYC).", "pydefect, finite-size charge corrections, 6 runs: 2 to 4 s each on 4 vCPUs, summing to 14 s.", "Its runs, timed or not, include those on the perfect crystal, and any on an element, but not those behind its hull of competing phases."]}}